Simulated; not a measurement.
{"formula": "SrTiO3", "space_group": "I4/mcm", "property": "elastic stiffness", "method": {"name": "r²SCAN, from the stresses under small strains with the atoms relaxed, at 0 K", "program": "dft", "known_error": "In our tests of r²SCAN on semiconductors and insulators without moments, the bulk modulus was typically 6% from the measured one (167 crystals), and the shear modulus 4%, mostly too high (57)."}, "notes": ["The remaining notes are on the crystal's structure and ground state.", "The gap in r²SCAN is typically 20 to 30% too narrow, by our tests."], "caution": "Some of these results are doubtful; see the notes after them.", "structure": {"cell": {"a": 5.518, "c": 7.827}, "sites": [["Sr", "4b", 0, 0.5, 0.25], ["Ti", "4c", 0, 0, 0], ["O", "4a", 0, 0, 0.25], ["O", "8h", 0.2333, 0.7333, 0]], "relaxed_in": "r²SCAN", "starting_structure": "a calculated one from the Materials Project"}, "values": {"bulk_modulus_GPa": null, "shear_modulus_GPa": null, "young_modulus_GPa": null, "poisson_ratio": null, "elastically_stable": null, "elastic_constants_GPa": null, "density_g_per_cm3": 5.11}, "measured": ["The measured bulk modulus is 177 GPa, by resonant ultrasound spectroscopy, on a single crystal, for the crystal whose published structure has space group Pm-3m (Theuss et al., arXiv:2303.03473, 2023).", "The measured isotropic shear modulus is 112.8 GPa, at room temperature, by pulse-echo ultrasonics, on a polycrystal, for the crystal whose published structure has space group Pm-3m (Carpenter et al., American Mineralogist, 2007).", "The measured isotropic Young's modulus is 285 GPa, at room temperature, for the crystal whose published structure has space group Pm-3m (quoted by Cordero et al., arXiv:2212.11564, 2022).", "Crystals usually soften as they warm, so a modulus that is measured at room temperature tends to lie below the true one at 0 K.", "Measured on SrTiO3 (Pm-3m): density 5.12 g/cm³ (293 K).", "Measured on SrTiO3 (Pm-3m): density 5.13 g/cm³ (synthetic).", "Measured on SrTiO3 (perovskite, Pm-3m): density 5.12 g/cm³ (from unit-cell volume)."], "ground_state": {"method": "r²SCAN", "program": "dft", "energy_above_hull_meV_per_atom": 0, "magnetic_order": "none"}, "notes_on_the_results": {"notes": ["Two cells with opposite strains lie on average 0.07 meV per atom lower than they would if their stress were linear in the strain, so the stresses give no reliable elastic constants. That happens where the structure is a shallow saddle at 0 K, so that a small strain of either sign tips its atoms off their places.", "A linear fit to the stresses all the same gives, in GPa, C₁₁ = 326, C₁₂ = 92.8, C₁₃ = 127, C₃₃ = 345, C₄₄ = 112, C₆₆ = 122 (atoms relaxed under strains of about 1%, x along a and y in the plane of a and b). Hill's mean of those gives a bulk modulus of 187 GPa and a shear modulus of 112 GPa. These numbers may be far off, and don't count as results."]}, "run_times": {"this_property": ["r²SCAN relaxation in a fixed cell for the elastic constants, 2 runs (10 atoms, 144 k-points): 9 s (6 steps) and 11 s (5 steps) on 16 vCPUs (AMD EPYC).", "r²SCAN relaxation in a fixed cell for the elastic constants, 3 runs (10 atoms, 144 k-points): from 7 s (1 step) to 15 s (4 steps) on 4 vCPUs (AMD EPYC), summing to 34 s.", "Together these used 7.6 vCPU-minutes."]}}